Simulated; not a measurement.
{"formula": "La12Ni6Al", "space_group": "Im-3", "property": "relaxed structure and formation energy", "method": {"name": "r²SCAN", "program": "dft", "known_error": "On alloys and other crystals with few anions or none in our tests, it missed measured formation enthalpies by 0.05 eV per atom and volumes by 1.5% on average. Its competing phases and elements may have used any of our builds. Put on one zero, their energies agreed within 0.13 meV per atom in nine of ten, but about one magnetic run in fifty ended in another state."}, "notes": ["A learned potential took the relaxation's first steps, and DFT finished it. No distortion of lower symmetry was looked for, except any that an order of spins or orbitals brings, so the crystal may be unstable against one.", "The hull is built from a list of measured and predicted phases of these elements, in the same method. Most of those were relaxed by a learned potential and then loosely by DFT, which in a few left the potential's cell as it was.", "In our tests the cohesive energies of 22 transition metals missed by 0.4 eV per atom on average, and a compound carries its elements' errors in proportion.", "The states at the Fermi level are averaged over about 0.1 eV.", "The formation energy is relative to double hcp La, ferromagnetic fcc Ni and fcc Al.", "Our list of phases has no other structure of this formula, so none was compared."], "structure": {"cell": {"a": 10.18}, "sites": [["La", "24g", 0, 0.1808, 0.31], ["Ni", "12e", 0.126, 0, 0.5], ["Al", "2a", 0, 0, 0]], "relaxed_in": "r²SCAN", "before_relaxation": {"source": "a calculated one from the Alexandria database", "space_group": "Im-3", "cell": {"a": 10.193}, "sites": [["La", "24g", 0, 0.1809, 0.3085], ["Ni", "12e", 0.1257, 0, 0.5], ["Al", "2a", 0, 0, 0]]}}, "values": {"formation_energy_eV_per_atom": -0.251, "energy_above_hull_meV_per_atom": 5, "cohesive_energy_eV_per_atom": 4.39, "band_gap_eV": 0.0, "states_at_fermi_level_per_eV_per_atom": 0.95, "unenhanced_sommerfeld_coefficient_mJ_per_K2_per_mol_of_atoms": 2.23, "density_g_per_cm3": 6.44, "volume_Å3_per_atom": 27.76, "magnetic_order": "none", "dimensions_of_bonding": 3, "is_polar": false, "nearest_neighbours_Å": {"Ni–Ni": 2.57, "La–Ni": 2.76, "La–Al": 3.65}, "neighbours": {"La": "3 Ni (1 at 2.76 and 2 at 2.96 Å), 1 Al at 3.65 Å and 10 La at 3.68 to 3.88 Å [1 more Ni at 3.75 Å]", "Ni": "1 Ni at 2.57 Å and 6 La (2 at 2.76 and 4 at 2.96 Å)", "Al": "12 La at 3.65 Å [icosahedron]"}, "lowest_mixture_of_other_formulas": [{"formula": "La7Ni3", "space_group": "P6_3mc", "share_of_atoms": 0.789, "formation_energy_eV_per_atom": -0.2, "structure_is_from": "the Materials Project"}, {"formula": "LaNiAl", "space_group": "C2/m", "share_of_atoms": 0.158, "formation_energy_eV_per_atom": -0.532, "structure_is_from": "OQMD"}, {"formula": "LaNi", "space_group": "Cmcm", "share_of_atoms": 0.053, "formation_energy_eV_per_atom": -0.264, "structure_is_from": "the Materials Project"}], "energy_above_that_mixture_meV_per_atom": 5}, "notes_on_the_results": {"notes": ["The relaxed crystal is itself among the listed phases, one from Alexandria.", "No lower state came from starting with parallel or opposed spins."]}, "run_times": {"relaxation_and_ground_state": ["The learned potential PET-OMat, first guess at the structure, which DFT may not use (19 atoms): 17 s on 4 vCPUs (AMD EPYC).", "r²SCAN single point, 17 runs: from 15 s (19 atoms, 4×4×4 k-mesh, light settings) to 7.6 min (19 atoms, 4×4×4 k-mesh, spin-polarised, light settings) on 4 vCPUs, summing to 30 min.", "r²SCAN relaxation (19 atoms, 5×5×5 k-mesh, 4 steps): 39 s on 4 vCPUs (Intel Xeon Platinum 8488C).", "r²SCAN single point with band energies (19 atoms, 5×5×5 k-mesh, bands at 35 k-points): 74 s on 4 vCPUs (Intel Xeon 6975P-C).", "Together these used 2.1 vCPU-hours."]}}